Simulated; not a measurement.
{"material": "amorphous B₅₆Si₄₄ oxide", "nominal_atomic_percent": {"B": 20.59, "O": 63.24, "Si": 16.18}, "how_its_cells_were_made": "The learned potential PET-MAD-S 1.6 cooled 6 melts of about 99 atoms (starting temperature 4100 to 4500 K) at 110 to 120 K/ps, with its pressure corrected to DFT's, to 45% of their starting temperature, and then to 300 K in a few ps. VASP, in r²SCAN+rVV10 without spin, then relaxed each glass's atoms and volume at 0 K. Springs kept the hot anions from pairing. So fast a quench leaves more disorder than a real glass has, and the composition may really crystallise or unmix.", "caution": "Some of these results are doubtful; see the notes after them.", "cell": "Number 5 of 6. One cell's values scatter about the glass's.", "atoms_in_the_cell": {"B": 20, "O": 62, "Si": 16}, "structure": {"method": "A learned potential's quench, last relaxed in r²SCAN+rVV10 by our DFT code.", "cubic_cell_side_angstrom": 11.046, "positions_angstrom": {"B": [[3.92, 0.98, 2.87], [5.87, 3.96, 2.54], [5.73, 8.29, 8.02], [7.49, 6.43, 1.36], [8.8, 2.57, 3.82], [2.92, 10.49, 4.39], [0.39, 8.78, 1.58], [6.02, 7.95, 2.72], [3.33, 1.3, 0.43], [6.65, 2.69, 0.58], [2.23, 7.24, 1.24], [8.74, 1.27, 8.54], [1.02, 4.37, 1.02], [4.89, 10.59, 8.99], [6.37, 9.94, 1.45], [0.69, 10.33, 5.43], [8.97, 4.21, 5.63], [2.64, 3.29, 4.44], [10.47, 3.87, 10.36], [5.0, 2.87, 7.18]], "O": [[10.22, 9.52, 8.08], [8.3, 9.77, 3.69], [0.91, 10.92, 6.64], [3.51, 4.21, 4.71], [3.91, 4.85, 10.53], [6.5, 0.2, 5.04], [7.71, 5.08, 9.2], [2.69, 0.12, 0.16], [10.64, 9.45, 2.45], [10.17, 3.99, 9.05], [8.59, 5.7, 1.68], [2.29, 4.29, 1.5], [9.38, 5.28, 4.88], [9.9, 1.11, 7.86], [8.72, 4.47, 6.93], [0.05, 4.9, 1.83], [9.29, 3.36, 2.85], [5.71, 8.29, 4.01], [5.72, 8.78, 1.68], [1.58, 8.19, 1.98], [9.88, 7.23, 6.74], [7.57, 7.09, 5.53], [6.76, 3.22, 1.84], [5.53, 9.42, 8.74], [5.87, 3.23, 10.66], [3.38, 2.25, 10.51], [4.62, 1.6, 3.9], [0.72, 3.93, 10.79], [3.85, 10.66, 5.38], [8.77, 2.96, 5.13], [0.93, 0.2, 9.18], [8.07, 2.48, 8.57], [1.7, 9.95, 4.61], [3.4, 6.65, 1.59], [11.02, 8.7, 0.27], [6.97, 10.08, 0.23], [5.09, 6.16, 5.29], [1.8, 2.42, 4.24], [8.62, 7.61, 9.06], [6.74, 6.81, 2.46], [6.13, 7.14, 8.66], [6.1, 4.11, 3.89], [5.6, 0.53, 9.64], [3.57, 10.79, 8.73], [8.37, 1.32, 3.5], [8.23, 0.22, 9.25], [9.44, 3.73, 0.22], [2.09, 8.98, 9.79], [4.9, 1.61, 6.66], [0.16, 7.3, 9.01], [1.68, 6.78, 0.05], [6.41, 10.93, 2.4], [4.53, 3.22, 8.41], [7.15, 6.76, 0.08], [3.97, 1.55, 1.62], [5.58, 8.35, 6.66], [7.38, 1.58, 0.31], [10.45, 10.1, 5.06], [5.53, 3.86, 6.4], [9.78, 7.69, 4.16], [3.18, 10.91, 3.1], [4.8, 4.55, 1.99]], "Si": [[5.0, 0.76, 5.27], [7.41, 6.64, 9.53], [9.95, 7.93, 8.19], [9.15, 6.82, 5.35], [8.65, 4.0, 8.45], [9.55, 4.42, 1.71], [2.31, 10.59, 9.72], [7.4, 0.06, 3.69], [5.08, 4.59, 5.05], [4.42, 3.38, 10.0], [9.83, 9.26, 3.82], [3.61, 5.1, 1.07], [7.06, 0.35, 10.36], [6.01, 7.47, 5.38], [10.98, 10.94, 7.94], [0.95, 7.94, 10.24]]}}, "density": {"method": "The volume that VASP's r²SCAN+rVV10 gave after the learned potential's quench.", "known_error": "It was 4% from the measured density (root mean square) in 45 oxide glasses and dense films.", "g_per_cm3": 2.04}, "thermal_conductivity": {"method": "Calculated by the harmonic theory of Allen and Feldman, in r²SCAN+rVV10 without spin, by our plane-wave PAW DFT code. That relaxed the cell's atoms again at its volume, to 0.003 eV/Å, and found its force constants by perturbation theory, at 500 eV and Γ. They were interpolated to 4×4×4 wavevectors, with the long-ranged forces of the Born charges. A mode's diffusivity sums its couplings to the others by the heat flux, and we gave that sum's delta function a Gaussian's standard deviation of 1.8 meV, which is four spacings of the lower half of the modes. The modes have Bose–Einstein statistics, and the structure is frozen at every temperature. Anharmonicity, the long free paths of sound waves, any electrons' heat and a film's interfaces are left out.", "known_error": "It usually reads low, and it failed its check on films. For about 55 bulk oxide glasses at room temperature, it gave a median 0.8 of the measured value, and 0.65 to 1.1 for eight in ten. About a quarter of those were measured as diffusivities, which we multiplied by our own heat capacities. For 19 oxide and nitride films the median was 0.8 too, but that range was 0.5 to 1.6, and it predicted the changes between one laboratory's films no better than assuming none. In–Zn and In–Ga–Zn oxides read 0.45 to 0.75, and no oxide of Hf or Zr could be checked. Other temperatures are nearly unchecked, and the cold values can be much lower still, as Si₃N₄'s was at 100 K.", "at_300_k_w_per_m_k": 0.703, "along_x_y_and_z_at_300_k_w_per_m_k": [0.548, 0.665, 0.895], "by_temperature_w_per_m_k": {"100 K": 0.353, "150 K": 0.479, "200 K": 0.573, "250 K": 0.645, "300 K": 0.703, "400 K": 0.789, "500 K": 0.849, "600 K": 0.892}}, "dielectric_response": {"method": "Perturbation theory in r²SCAN+rVV10 by our DFT code, on a shifted 2×2×2 mesh, with the ions' part from the harmonic modes at Γ. One soft mode can dominate that part in a cell.", "known_error": "These weren't themselves checked against measurements. In 356 oxide cells both constants were a median 2% above those of a method in VASP, whose static constant erred by about 25% against measured oxides. That one was 1.6 to 1.8 times too high for five of nine films with much La or Zr, and only 0.4 to 0.6 of the four highest measured constants, those of Nb₂O₅, SrTa₂O₆, LaLuO₃ and a bismuth borate.", "electronic_dielectric_constant": 2.15, "static_dielectric_constant": 3.58, "mean_born_charges_e": {"B": 2.19, "O": -1.55, "Si": 3.29}}, "notes_on_the_results": {"caution": ["In this cell, as last relaxed in r²SCAN+rVV10 by our DFT code, boron has only two neighbours within 2 Å at 1 of 20 sites. The learned potential's fast quench often leaves such atoms, which a real glass needn't have. In r²SCAN+rVV10, cells with them typically have a harmonic mode at 1,800 to 2,100 cm⁻¹, which cells without them lack."]}, "run_times": ["r²SCAN+rVV10 relaxation, perturbation theory with a field and Allen–Feldman sums in our DFT code (98 atoms): 340 s on 16 vCPUs (AMD EPYC)."]}